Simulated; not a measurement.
{"formula": "Ca2Ga3Al5", "space_group": "P-4m2", "property": "orbital make-up of the electronic states", "method": {"name": "r²SCAN, with Löwdin's projections of the states", "program": "our DFT code", "known_error": "In our tests on 61 crystals, our DFT code and VASP agreed within 0.05 eV on a centre and 1 point on a share nine times in ten, but another choice of orbitals often changes a share by 10 to 60% of itself, and typically moves a centre by 0.1 eV, or by 0.3 for an early metal's d and 0.7 for a metal's p."}, "notes": ["Our DFT code projects the states on free atoms' orbitals, made orthogonal by Löwdin's method, and our own script averages over energy, so counts and shares are approximate.", "A shell's centre is the mean energy of the middle 80% of its filled states, over all its element's atoms, and its marks are the means around their 10% and 90% points. Its count includes its share of the bonds, so a formally empty shell has one too.", "Energies are from the Fermi level, and states are counted down to −17 eV. A shell may have gaps between its marks, so its centre is a mean and needn't be a level. Weight in a distant band can pull a mark far out, and the centre too.", "Densities of states are of both spins, and are converged to about 5%, except beside narrow peaks and in dips. Those at the Fermi level are averaged over about 0.1 eV, so beside a steep edge they take in its tail.", "The rest of the states lies in shells that aren't named, such as most elements' outer s, or in no orbital, as between the atoms. Most metals' empty p shells aren't projected on, so their neighbours' counts and shares take in part of that weight.", "The empty d shell of Ca is projected on for the shares, and not for the counts.", "The d shell of Ca is wide enough to take in part of the neighbours' states, so its weight at the Fermi level can be too high."], "values": {"filled_shells": {"Ga 4s": {"electrons_per_atom": 1.1, "centre_eV": -7.14, "lower_mark_eV": -10.2, "upper_mark_eV": -2.7}, "Ga 4p": {"electrons_per_atom": 2.5, "centre_eV": -3.59, "lower_mark_eV": -7.9, "upper_mark_eV": -1.1}, "Al 3p": {"electrons_per_atom": 2.3, "centre_eV": -3.62, "lower_mark_eV": -8.0, "upper_mark_eV": -1.0}}, "states_at_the_fermi_level_per_eV_per_atom": 0.26, "mean_states_per_eV_per_atom_in_ranges_from_the_fermi_level": {"−1.5 to 0 eV": 0.27, "−0.3 to 0 eV": 0.23, "0 to 0.3 eV": 0.25, "0 to 1.5 eV": 0.43}, "shares_at_the_fermi_level_percent": {"Al 3p": 33, "Ga 4p": 22, "Ca 3d": 15, "Ga 4s": 8, "the rest": 22}, "states_at_the_fermi_level_per_eV_per_atom_of_its_element": {"Ca 3d": 0.19, "Ga 4s": 0.07, "Ga 4p": 0.19, "Al 3p": 0.18}}, "structure": {"cell": {"a": 4.302, "c": 10.985}, "sites": [["Ca", "2g", 0, 0.5, 0.2458], ["Ga", "1a", 0, 0, 0], ["Ga", "2g", 0, 0.5, 0.8662], ["Al", "1b", 0.5, 0.5, 0], ["Al", "1c", 0.5, 0.5, 0.5], ["Al", "1d", 0, 0, 0.5], ["Al", "2g", 0, 0.5, 0.64]], "relaxed_in": "r²SCAN", "starting_structure": "a calculated one from the Alexandria database"}, "ground_state": {"method": "r²SCAN", "program": "our DFT code", "energy_above_hull_meV_per_atom": 44, "magnetic_order": "none"}, "notes_on_the_results": {"notes": ["Within 1.5 eV of the Fermi level the density of states, per eV and atom and averaged over about 0.1 eV, is highest (0.64) at the upper end of that range. Within 1.5 eV of the Fermi level it is lowest (0.20) at −0.65 eV.", "The remaining notes are on the crystal's structure and ground state.", "Another structure of this formula, one from Alexandria in space group Ibam, lies 24 meV per atom below the crystal."]}, "run_times": {"this_property": ["Our DFT code, r²SCAN single point with density of states, 2 runs (10 atoms, 256 k-points, 1,350-point k-mesh for the density of states): 20 to 21 s each on 16 vCPUs (AMD EPYC).", "Of these, the runs added for the analysis of the shells (methods run: r²SCAN) used 5.6 vCPU-minutes.", "Of these, the runs added for the analysis of the Fermi level (methods run: r²SCAN) used 5.3 vCPU-minutes.", "A calculation may also rest on runs that weren't added for it."]}}